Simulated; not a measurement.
{"formula": "CsCd2ScBr8", "space_group": "C2/m", "property": "relaxed structure and formation energy", "method": {"name": "r²SCAN+rVV10", "program": "dft"}, "notes": ["A learned potential took the relaxation's first steps, and DFT finished it. No distortion of lower symmetry was looked for, except any that an order of spins or orbitals brings, so the crystal may be unstable against one.", "The hull is built from a list of measured and predicted phases of these elements, in the same method. Most of those were relaxed by a learned potential and then loosely by DFT, which in a few left the potential's cell as it was.", "In our tests the cohesive energies of 22 transition metals missed by 0.4 eV per atom on average, and a compound carries its elements' errors in proportion.", "A label such as Br1 counts that element's sites, in the structure's order.", "The formation energy is relative to bcc Cs, hcp Cd, hcp Sc (ferromagnetic in r²SCAN+rVV10, unlike the real metal; the moments lower that metal by about 40 meV per Sc atom) and solid Br₂.", "Our list of phases has no other structure of this formula, so none was compared.", "The gap of a halide in r²SCAN+rVV10 is typically 25 to 35% too narrow, by our tests."], "values": {"formation_energy_eV_per_atom": -1.464, "energy_above_hull_meV_per_atom": 87, "cohesive_energy_eV_per_atom": 3.09, "band_gap_eV": 2.58, "gap_is_direct": false, "least_direct_gap_eV": 2.82, "density_g_per_cm3": 4.28, "volume_Å3_per_atom": 33.67, "magnetic_order": "none", "dimensions_of_bonding": 3, "is_polar": false, "nearest_neighbours_Å": {"Cd–Br": 2.52, "Sc–Br": 2.64, "Cs–Br": 3.64}, "neighbours": {"Cs": "10 Br (4 at 3.64, 2 at 3.77 and 4 at 4.23 Å) [2 more Br at 4.81 Å]", "Cd": "4 Br (1 at 2.52, 1 at 2.62 and 2 at 2.69 Å) [CdBr₄ tetrahedron, angles 91 to 125°]", "Sc": "6 Br (2 at 2.64 and 4 at 2.65 Å) [ScBr₆ octahedron]", "Br1": "1 Cd at 2.62 Å and 1 Sc at 2.64 Å (Cd–Br–Sc 112°)", "Br2": "1 Cd at 2.52 Å and 3 Cs (1 at 3.77 and 2 at 4.23 Å)", "Br3": "1 Sc at 2.65 Å, 1 Cd at 2.69 Å (Sc–Br–Cd 118°) and 1 Cs at 3.64 Å"}, "lowest_mixture_of_other_formulas": [{"formula": "CdBr2", "space_group": "P6_3mc", "share_of_atoms": 0.5, "formation_energy_eV_per_atom": -1.048, "structure_is_from": "the Materials Project"}, {"formula": "Cs3Sc2Br9", "space_group": "P6_3/mmc", "share_of_atoms": 0.389, "formation_energy_eV_per_atom": -2.08, "structure_is_from": "the Materials Project"}, {"formula": "ScBr3", "space_group": "R-3", "share_of_atoms": 0.111, "formation_energy_eV_per_atom": -1.954, "structure_is_by_analogy": true}], "energy_above_that_mixture_meV_per_atom": 87}, "structure": {"cell": {"a": 11.17, "b": 7.504, "c": 9.832, "beta": 101.33}, "sites": [["Cs", "2a", 0, 0, 0], ["Cd", "4i", 0.3823, 0, 0.7072], ["Sc", "2c", 0, 0, 0.5], ["Br", "4i", 0.2294, 0, 0.4685], ["Br", "4i", 0.3235, 0, 0.9416], ["Br", "8j", 0.0496, 0.2452, 0.6968]], "relaxed_in": "r²SCAN+rVV10", "before_relaxation": {"source": "a calculated one from the Alexandria database", "space_group": "C2/m", "cell": {"a": 11.47, "b": 7.748, "c": 10.448, "beta": 96.9}, "sites": [["Cs", "2a", 0, 0, 0], ["Cd", "4i", 0.3714, 0, 0.6992], ["Sc", "2c", 0, 0, 0.5], ["Br", "4i", 0.2299, 0, 0.481], ["Br", "4i", 0.3174, 0, 0.9283], ["Br", "8j", 0.0299, 0.2391, 0.6861]]}}, "notes_on_the_results": {"notes": ["Through its 4 Br, Cd shares corners with 3 Sc. Through its 6 Br, Sc shares corners with 6 Cd. That count leaves out Cs.", "No moments survive from a start with parallel spins.", "The band gap is indirect, from Γ to the zone-boundary point k = (1, 0, −0.5). The least direct gap lies at the zone-boundary point k = (1, 0, −0.5). Here k is in the reciprocal axes of the conventional cell."], "on_the_method": {"known_error": "On compounds with a large volume per atom in our tests, it missed measured formation enthalpies by 0.06 eV per atom and volumes by 1.7% on average. Its competing phases and elements may have used any of our builds. Put on one zero, their energies agreed within 0.13 meV per atom in nine of ten, but about one magnetic run in fifty ended in another state."}}, "run_times": {"relaxation_and_ground_state": ["The learned potential PET-MAD, first guess at the structure, which DFT may not use (12 atoms): 9 s on 4 vCPUs (Intel Xeon).", "r²SCAN+rVV10 single point (12 atoms, 24 k-points, spin-polarised): 13 s on 4 vCPUs (Intel Xeon).", "r²SCAN+rVV10 single point (12 atoms, 100 k-points): 10 s on 16 vCPUs (Intel Xeon).", "r²SCAN+rVV10 relaxation (12 atoms, 24 k-points, 8 steps): 15 s on 16 vCPUs (Intel Xeon).", "r²SCAN+rVV10 single point with band energies (12 atoms, 24 k-points, bands at 79 k-points): 20 s on 16 vCPUs (Intel Xeon).", "r²SCAN+rVV10 single point with band energies, 2 runs (12 atoms, 24 k-points, bands at 22 k-points): 33 to 34 s each on 4 vCPUs (Intel Xeon).", "Together these used 18 vCPU-minutes."]}}